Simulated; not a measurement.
{"formula": "La2FeCo3", "space_group": "Cm", "property": "plasma frequency and Fermi velocity", "method": {"name": "r²SCAN", "program": "The DFT code and BoltzTraP2 26.3.1", "known_error": "In our tests on 28 metals, its plasma frequencies missed the measured ones by 13% in the median and were mostly too high, most of all in the magnets Fe and FeSn, at 1.7 and 2.6 times the measured."}, "notes": ["BoltzTraP2 interpolated the bands from 770 irreducible k-points. The sums over the Fermi surface are at 300 K, without spin–orbit coupling. The plasma frequency is Drude's, unscreened. All electrons are taken to have one mean free path λ, which isn't calculated. Correlations that make electrons heavier are left out.", "These are the figures of the magnetic order that is given, and can change much with that order.", "The remaining notes are on the crystal's structure and ground state.", "r²SCAN puts the magnetic metals Cr, Fe and Co too low in energy beside many of their compounds, so one that has been made can seem unstable, most of all where that element is among its competing phases.", "r²SCAN can give a metal moments that are too large, or that the real one lacks, and can choose the wrong order."], "caution": "The crystal's structure or ground state is in some doubt; see the notes after the results.", "values": {"plasma_frequency_eV": 1.98, "rms_fermi_velocity_1e5_m_per_s": 2.11, "resistivity_times_mean_free_path_1e-16_ohm_m2": 28.1, "lowest_plasma_frequency_eV": 1.32, "highest_plasma_frequency_eV": 2.34, "resistivity_times_mean_free_path_along_best_axis_1e-16_ohm_m2": 20.7, "resistivity_times_mean_free_path_along_worst_axis_1e-16_ohm_m2": 57.1}, "structure": {"cell": {"a": 8.491, "b": 5.258, "c": 5.283, "beta": 119.35}, "sites": [["La", "2a", 0, 0, 0], ["La", "2a", 0.256, 0, 0.7303], ["Fe", "2a", 0.6186, 0, 0.3865], ["Co", "2a", 0.6305, 0, 0.8632], ["Co", "4b", 0.3694, 0.2589, 0.3624]], "relaxed_in": "r²SCAN", "starting_structure": "a guess, made by putting other elements into another crystal's structure, and relaxing or resizing it with learned potentials"}, "ground_state": {"method": "r²SCAN", "program": "dft", "energy_above_hull_meV_per_atom": 210, "magnetic_order": "antiferromagnetic"}, "notes_on_the_results": {"notes": ["The plasma frequency is 2.34 eV along b, 2.12 at 13° from a and 1.32 at 13° from the normal to the ab plane, with a root mean square of 1.98. On their own k-mesh, these sums have 0.58 states per eV and atom at the Fermi level.", "The resistivity times λ is 20.7 × 10⁻¹⁶ Ω m² along b, 24.4 at 14° from the normal to the bc plane and 57.1 at 14° from c, with a harmonic mean of 28.1.", "The remaining notes are on the crystal's structure and ground state.", "The crystal's relaxation began in space group R-3m with 6 atoms in the primitive cell, and didn't keep that symmetry.", "Against the structure on which the magnetic orders were first compared, the lowest one's relaxation strains the crystal by up to 5.0% and shifts atoms by up to 0.13 Å."]}, "run_times": {"this_property": ["r²SCAN single point with band energies, 6 runs (12 atoms, 500 k-points, spin-polarised): from 2.0 min (bands at 116 k-points) to 2.7 min (bands at 320 k-points) on 16 vCPUs (Intel Xeon), summing to 14 min.", "BoltzTraP2, band interpolation and Boltzmann transport, 3 runs (12 atoms, 14 bands): from 5 s (116 irreducible k-points) to 7 s (770 irreducible k-points) on 4 vCPUs (AMD EPYC), summing to 18 s.", "Together these used 3.7 vCPU-hours."]}}